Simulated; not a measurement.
{"formula": "Cs2RbMn2Br7", "space_group": "I4/mmm", "property": "effective masses", "method": {"name": "r²SCAN+U+rVV10 without spin–orbit coupling or phonons, as the bare bands' conductivity masses, averaged over each edge's carriers at 300 K", "program": "The DFT code and BoltzTraP2 26.3.1"}, "notes": ["A carrier's mass is the harmonic mean over directions.", "The distance to the next band is the least at one k-point, among the states within 0.1 eV of the edge.", "The moments are held in their order, which a real crystal may have lost at 300 K. Another order, even of nearly the same energy, can halve or double a heavy mass.", "These masses can depend strongly on the U, and with the same U two codes differed by a quarter in one of our tests. Real carriers in such a crystal may hop as small polarons, which are left out.", "The remaining notes are on the crystal's structure and ground state.", "In our tests on five chlorides and bromides, the gap in r²SCAN with a U was up to 1.5 eV too narrow.", "r²SCAN+U+rVV10 can choose the wrong magnetic order, or give one to a crystal that really has none."], "caution": "Some of these results are doubtful; see the notes after them.", "structure": {"cell": {"a": 5.361, "c": 28.07}, "sites": [["Cs", "4e", 0, 0, 0.1809], ["Rb", "2a", 0, 0, 0], ["Mn", "4e", 0, 0, 0.4033], ["Br", "2b", 0, 0, 0.5], ["Br", "4e", 0, 0, 0.3089], ["Br", "8g", 0, 0.5, 0.0916]], "relaxed_in": "r²SCAN+U+rVV10 (U = 1.7 eV on Mn)", "starting_structure": "a calculated one from the Alexandria database"}, "values": {"electron_mass_mₑ": 0.43, "electron_masses_by_direction_mₑ": {"in the ab plane": 0.33, "along c": 1.1}, "electron_density_of_states_mass_mₑ": 0.45, "effective_density_of_conduction_states_at_300_K_per_cm3": 7.6e+18, "distance_to_the_next_conduction_band_of_its_spin_eV": 0.14, "hole_mass_mₑ": 4.6, "hole_masses_by_direction_mₑ": {"in the ab plane": 4.9, "along c": 4.1}, "hole_density_of_states_mass_mₑ": 6.6, "effective_density_of_valence_states_at_300_K_per_cm3": 4.3e+20, "distance_to_the_next_valence_band_of_its_spin_eV": 0.0}, "ground_state": {"method": "r²SCAN+U+rVV10", "program": "dft", "energy_above_hull_meV_per_atom": 24, "magnetic_order": "antiferromagnetic"}, "notes_on_the_results": {"notes": ["The magnetic cell is twice as large as the crystal's primitive cell. That folds the bands, so the next band can be the same one, brought from another wavevector."], "on_the_method": {"known_error": "We have no test on magnets or on bands as narrow as its holes', whose masses depend strongly on the functional and the U, and whose real carriers often hop as small polarons."}}, "run_times": {"this_property": ["r²SCAN+U+rVV10 single point with band energies, 7 runs (24 atoms, 48 k-points, spin-polarised): from 16 s (bands at 19 k-points) to 4.3 min (bands at 320 k-points) on 16 vCPUs, summing to 13 min.", "BoltzTraP2, band interpolation and Boltzmann transport (24 atoms, 20 bands, 465 irreducible k-points): 7 s on 4 vCPUs (AMD EPYC).", "Together these used 3.6 vCPU-hours."]}}